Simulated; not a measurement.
{"formula": "ScTi3Ni4", "space_group": "R-3m", "property": "orbital make-up of the electronic states", "method": {"name": "r²SCAN, with Löwdin's projections of the states", "program": "our DFT code", "known_error": "In our tests on 61 crystals, our DFT code and VASP agreed within 0.05 eV on a centre and 1 point on a share nine times in ten, but another choice of orbitals often changes a share by 10 to 60% of itself, and typically moves a centre by 0.1 eV, or by 0.3 for an early metal's d and 0.7 for a metal's p."}, "notes": ["Our DFT code projects the states on free atoms' orbitals, made orthogonal by Löwdin's method, and our own script averages over energy, so counts and shares are approximate.", "A shell's centre is the mean energy of the middle 80% of its filled states, over all its element's atoms, and its marks are the means around their 10% and 90% points. Its count includes its share of the bonds, so a formally empty shell has one too.", "Energies are from the Fermi level, and states are counted down to −12 eV, or −17 for Sc 3d and Ti 3d. A shell may have gaps between its marks, so its centre is a mean and needn't be a level. Weight in a distant band can pull a mark far out, and the centre too.", "Densities of states are of both spins, and are converged to about 5%, except beside narrow peaks and in dips. Those at the Fermi level are averaged over about 0.1 eV, so beside a steep edge they take in its tail.", "The rest of the states lies in shells that aren't named, such as most elements' outer s, or in no orbital, as between the atoms. Most metals' empty p shells aren't projected on, so their neighbours' counts and shares take in part of that weight.", "The d shell of Sc is wide enough to take in part of the neighbours' states, so its weight in the filled states and at the Fermi level can be too high."], "caution": "The crystal's structure or ground state is in some doubt; see the notes after the results.", "values": {"filled_shells": {"Sc 3d": {"electrons_per_atom": 1.9, "centre_eV": -2.16, "lower_mark_eV": -4.1, "upper_mark_eV": -0.4}, "Ti 3d": {"electrons_per_atom": 2.9, "centre_eV": -2.39, "lower_mark_eV": -4.2, "upper_mark_eV": -0.4}, "Ni 3d": {"electrons_per_atom": 8.8, "centre_eV": -2.61, "lower_mark_eV": -3.7, "upper_mark_eV": -1.5}}, "states_at_the_fermi_level_per_eV_per_atom": 0.7, "mean_states_per_eV_per_atom_in_ranges_from_the_fermi_level": {"−1.5 to 0 eV": 0.69, "−0.3 to 0 eV": 0.67, "0 to 0.3 eV": 1.11, "0 to 1.5 eV": 1.28}, "shares_at_the_fermi_level_percent": {"Ti 3d": 48, "Ni 3d": 27, "Sc 3d": 10, "the rest": 15}, "states_at_the_fermi_level_per_eV_per_atom_of_its_element": {"Sc 3d": 0.58, "Ti 3d": 0.89, "Ni 3d": 0.38}}, "structure": {"cell": {"a": 4.207, "c": 22.13}, "sites": [["Sc", "3a", 0, 0, 0], ["Ti", "3b", 0, 0, 0.5], ["Ti", "6c", 0, 0, 0.2498], ["Ni", "6c", 0, 0, 0.1309], ["Ni", "6c", 0, 0, 0.3935]], "relaxed_in": "r²SCAN", "starting_structure": "a calculated one from the Alexandria database"}, "ground_state": {"method": "r²SCAN", "program": "our DFT code", "energy_above_hull_meV_per_atom": 51, "magnetic_order": "ferromagnetic", "kind_of_order_is_decided_in_this_method": false}, "notes_on_the_results": {"notes": ["Within 1.5 eV of the Fermi level the density of states, per eV and atom and averaged over about 0.1 eV, is highest (1.69) at +0.60 eV. Within 1.5 eV of the Fermi level it is lowest (0.58) at −0.55 eV.", "The remaining notes are on the crystal's structure and ground state.", "The magnetic order is undecided, since the lowest states are too close to rank with confidence. DFT often gives a metal weak moments that the real one lacks, so this one's may not be real."]}, "run_times": {"this_property": ["Our DFT code, r²SCAN single point with density of states (8 atoms, 10×10×10 k-mesh, 18×18×18 k-mesh for the density of states, spin-polarised): 78 s on 16 vCPUs (AMD EPYC)."]}}